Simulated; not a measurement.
{"formula": "Mn3V(PO4)6", "space_group": "R3", "property": "relaxed structure and formation energy", "method": {"name": "r²SCAN+U (U = 1.7 eV on Mn and 1 eV on V)", "program": "dft", "known_error": "On oxides and halides with a U in our tests, it missed measured formation enthalpies by 0.03 eV per atom and volumes by 1% on average. Its competing phases and elements may have used any of our builds. Put on one zero, their energies agreed within 0.13 meV per atom in nine of ten, but about one magnetic run in fifty ended in another state."}, "notes": ["The hull is built from a list of measured and predicted phases of these elements, in the same method. Most of those were relaxed by a learned potential and then loosely by DFT, which in a few left the potential's cell as it was.", "The energies of the metals with a U, and of O₂, F₂ and Cl₂, each have a shift that is fitted to measured formation enthalpies.", "The states at the Fermi level are averaged over about 0.1 eV.", "A label such as Mn1 counts that element's sites, in the structure's order.", "The formation energy is relative to Mn's fitted energy, V's fitted energy, black P (measured enthalpies usually start from red P or else from white P, which lies higher) and O₂'s fitted energy.", "r²SCAN+U can choose the wrong magnetic order, or give one to a crystal that really has none."], "caution": "Some of these results are doubtful; see the notes after them.", "values": {"formation_energy_eV_per_atom": -2.174, "energy_above_hull_meV_per_atom": 56, "band_gap_eV": 0.0, "states_at_fermi_level_per_eV_per_atom": 0.39, "unenhanced_sommerfeld_coefficient_mJ_per_K2_per_mol_of_atoms": 0.91, "density_g_per_cm3": 3.19, "volume_Å3_per_atom": 12.01, "magnetic_order": "ferrimagnetic", "kind_of_order_is_decided_in_this_method": false, "net_moment_μB_per_formula_unit": 2.0, "dimensions_of_bonding": 3, "is_polar": true, "nearest_neighbours_Å": {"P–O": 1.52, "V–O": 1.83, "Mn–O": 1.86}, "neighbours": {"Mn1, Mn2 and Mn3": "6 O at 1.86 to 1.90 Å [MnO₆ octahedron, angles 85 to 96°]", "V": "6 O (3 at 1.83 and 3 at 1.87 Å) [VO₆ octahedron, angles 87 to 94°]", "P1 and P2": "4 O at 1.52 to 1.55 Å", "O1 and O6": "1 P at 1.54 to 1.55 Å and 1 V at 1.83 to 1.87 Å (P–O–V 143 to 157°)", "O2, O3, O4, O5, O7 and O8": "1 P at 1.52 to 1.54 Å and 1 Mn at 1.86 to 1.90 Å (P–O–Mn 137 to 153°)"}, "lowest_mixture_of_other_formulas": [{"formula": "MnP2O7", "space_group": "P-1", "share_of_atoms": 0.588, "formation_energy_eV_per_atom": -2.249, "structure_is_from": "the Materials Project"}, {"formula": "VO(PO4)", "space_group": "P4/n", "share_of_atoms": 0.206, "formation_energy_eV_per_atom": -2.397, "structure_is_from": "the Materials Project"}, {"formula": "MnPO4", "space_group": "P2_1/c", "share_of_atoms": 0.176, "formation_energy_eV_per_atom": -2.34, "structure_is_by_analogy": true}, {"formula": "O2", "share_of_atoms": 0.029}], "energy_above_that_mixture_meV_per_atom": 56}, "structure": {"cell": {"a": 8.129, "c": 21.41}, "sites": [["Mn", "3a", 0, 0, 0], ["Mn", "3a", 0, 0, 0.2139], ["Mn", "3a", 0, 0, 0.5069], ["V", "3a", 0, 0, 0.7212], ["P", "9b", 0.0015, 0.2858, 0.6087], ["P", "9b", 0.0026, 0.7211, 0.1108], ["O", "9b", -0.019, 0.8076, 0.7704], ["O", "9b", 0.0884, 0.2207, 0.264], ["O", "9b", 0.0822, 0.2172, 0.5562], ["O", "9b", 0.0065, 0.8134, 0.0487], ["O", "9b", 0.1985, 0.7473, 0.8304], ["O", "9b", 0.1478, 0.4798, 0.3366], ["O", "9b", 0.1374, 0.4991, 0.6141], ["O", "9b", 0.2016, 0.7549, 0.1229]], "relaxed_in": "r²SCAN+U (U = 1.7 eV on Mn and 1 eV on V)", "before_relaxation": {"source": "a calculated one from the Materials Project", "space_group": "R3", "cell": {"a": 8.451, "c": 21.539}, "sites": [["Mn", "3a", 0, 0, 0], ["Mn", "3a", 0, 0, 0.2124], ["Mn", "3a", 0, 0, 0.4997], ["V", "3a", 0, 0, 0.7158], ["P", "9b", 0.0001, 0.2853, 0.6055], ["P", "9b", 0.0045, 0.7198, 0.1065], ["O", "9b", 0.0288, 0.8354, 0.7644], ["O", "9b", 0.0316, 0.192, 0.2682], ["O", "9b", 0.0347, 0.2043, 0.5466], ["O", "9b", 0.0357, 0.8324, 0.0471], ["O", "9b", 0.1663, 0.7048, 0.8317], ["O", "9b", 0.1666, 0.472, 0.3305], ["O", "9b", 0.1711, 0.4759, 0.6108], ["O", "9b", 0.1717, 0.6962, 0.1113]]}}, "notes_on_the_results": {"notes": ["DFT reaches this structure both by itself and after a learned potential has taken the relaxation's first steps. No distortion of lower symmetry was looked for, except any that an order of spins or orbitals brings, so the crystal may be unstable against one.", "The crystal's relaxation moved far from the starting structure.", "Through its 6 O, each Mn shares corners with 6 P. Through its 6 O, V shares corners with 6 P. Through its 4 O, each P shares corners with 3 Mn and 1 V.", "No other structure of this formula was found to lie lower.", "The magnetic order is undecided, since the lowest states are too close to rank with confidence.", "The starting structure's symmetry leaves electrons in a partly filled degenerate level, so strains that split it were tried too, and led to this state.", "Occupations of the d shells' natural orbitals, out of 1 for each spin, with U = 1.7 eV on Mn and 1 eV on V: Mn1, majority 0.99 × 3, 0.44 × 2 and minority 0.30 × 2, 0.14 × 2, 0.13; Mn2, majority 0.99 × 3, 0.44 × 2 and minority 0.31 × 2, 0.14, 0.12 × 2; Mn3, majority 0.99 × 3, 0.47 × 2 and minority 0.30 × 2, 0.13, 0.12 × 2; V, majority 0.35 × 2, 0.29 × 3 and minority 0.34 × 2, 0.27 × 3.", "The electrons with a U may settle in several states, and this is the lowest that a search found in this cell.", "Its Fermi level lies less than 0.1 eV below a gap of about 1.8 eV, with 1 hole between them for every 34 atoms. A functional without exact exchange, or a high symmetry, can spread out a carrier that the real crystal traps.", "The crystal comes out as a metal with its U, which suits insulators: a U favours moments, and an order of charges or orbitals that would open a gap can be missed."]}, "run_times": {"relaxation_and_ground_state": ["The learned potential PET-OMat, first guess at the structure, which DFT may not use (34 atoms): 17 s on 4 vCPUs (AMD EPYC).", "r²SCAN+U single point, 43 runs: from 9 s (34 atoms, 4×4×4 k-mesh, spin-polarised, light settings) to 60 s (34 atoms, 6×6×6 k-mesh, spin-polarised) on 16 vCPUs (AMD EPYC), summing to 17 min.", "r²SCAN+U search for the lowest filling of the orbitals, 3 runs (34 atoms, spin-polarised, light settings): from 68 s (8 k-points) to 2.0 min (9 k-points) on 4 vCPUs (AMD EPYC), summing to 5.0 min.", "r²SCAN+U relaxation, 6 runs (34 atoms, spin-polarised): from 47 s (50 k-points, 10 steps) to 3.8 min (120 k-points, 8 steps) on 16 vCPUs (AMD EPYC), summing to 15 min.", "r²SCAN+U single point with band energies, 2 runs (34 atoms, 6×6×6 k-mesh, spin-polarised): 3.6 min (bands at 105 k-points) and 4.1 min (bands at 260 k-points) on 16 vCPUs (AMD EPYC).", "Together these used 11 vCPU-hours."]}}